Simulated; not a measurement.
{"formula": "PrMg2", "space_group": "Fd-3m", "property": "orbital make-up of the electronic states", "method": {"name": "r²SCAN, with Löwdin's projections of the states", "program": "our DFT code", "known_error": "In our tests on 61 crystals, our DFT code and VASP agreed within 0.05 eV on a centre and 1 point on a share nine times in ten, but another choice of orbitals often changes a share by 10 to 60% of itself, and typically moves a centre by 0.1 eV, or by 0.3 for an early metal's d and 0.7 for a metal's p."}, "notes": ["Our DFT code projects the states on free atoms' orbitals, made orthogonal by Löwdin's method, and our own script averages over energy, so counts and shares are approximate.", "A shell's centre is the mean energy of the middle 80% of its filled states, over all its element's atoms, and its marks are the means around their 10% and 90% points. Its count includes its share of the bonds, so a formally empty shell has one too.", "Energies are from the Fermi level, and states are counted down to −17 eV. A shell may have gaps between its marks, so its centre is a mean and needn't be a level. Weight in a distant band can pull a mark far out, and the centre too.", "Densities of states are of both spins, and are converged to about 5%, except beside narrow peaks and in dips. Those at the Fermi level are averaged over about 0.1 eV, so beside a steep edge they take in its tail.", "The rest of the states lies in shells that aren't named, such as most elements' outer s, or in no orbital, as between the atoms. Most metals' empty p shells aren't projected on, so their neighbours' counts and shares take in part of that weight.", "The d shell of Pr is wide enough to take in part of the neighbours' states, so its weight in the filled states and at the Fermi level can be too high.", "The remaining notes are on the crystal's structure and ground state.", "Pr is calculated as trivalent, with its 4f electrons held in the core, so their moment and levels are left out. Its PAW file is pslibrary's, regenerated with an added f projector that was set by agreement with VASP."], "caution": "The crystal's structure or ground state is in some doubt; see the notes after the results.", "values": {"filled_shells": {"Pr 5d": {"electrons_per_atom": 2.8, "centre_eV": -1.12, "lower_mark_eV": -3.0, "upper_mark_eV": -0.2}}, "states_at_the_fermi_level_per_eV_per_atom": 0.91, "mean_states_per_eV_per_atom_in_ranges_from_the_fermi_level": {"−1.5 to 0 eV": 0.69, "−0.3 to 0 eV": 0.64, "0 to 0.3 eV": 1.19, "0 to 1.5 eV": 0.77}, "shares_at_the_fermi_level_percent": {"Pr 5d": 69, "the rest": 31}, "states_at_the_fermi_level_per_eV_per_atom_of_its_element": {"Pr 5d": 1.88}}, "structure": {"origin_choice": 2, "cell": {"a": 8.719}, "sites": [["Pr", "8a", 0.125, 0.125, 0.125], ["Mg", "16d", 0.5, 0.5, 0.5]], "relaxed_in": "r²SCAN", "starting_structure": "a measured one from the Crystallography Open Database"}, "ground_state": {"method": "r²SCAN", "program": "our DFT code", "energy_above_hull_meV_per_atom": 7, "magnetic_order_without_4f_moments": "none"}, "notes_on_the_results": {"notes": ["Within 1.5 eV of the Fermi level the density of states, per eV and atom and averaged over about 0.1 eV, is highest (1.36) at +0.45 eV. It stays above half of that from −0.08 to +0.83 eV. Within 1.5 eV of the Fermi level it is lowest (0.12) at +1.05 eV.", "The remaining notes are on the crystal's structure and ground state.", "Only estimates put some other structures of this formula higher, so one may still be lower. They rest partly on a stored DFT result in VASP's r²SCAN, shifted by a fit to the scale of our DFT code's r²SCAN, and partly on a structure that a learned potential relaxed, and DFT didn't."]}, "run_times": {"this_property": ["Our DFT code, r²SCAN single point with density of states (6 atoms, 7×7×7 k-mesh, 13×13×13 k-mesh for the density of states): 14 s on 4 vCPUs (AMD EPYC)."]}}